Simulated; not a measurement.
{"formula": "CaHf2TiN4", "space_group": "Imma", "property": "electric field gradients and quadrupole couplings", "method": {"name": "r²SCAN", "program": "dft", "known_error": "In our tests on 74 crystals, none a known magnet or with a U, 83 quadrupole couplings lay typically 10% from the measured ones, but small ones can be far off, and in four salts with nearly degenerate d orbitals Fe's Mössbauer splittings were mostly 1.6 to 3 times too large."}, "notes": ["The gradients are for atoms at rest. Vzz is the tensor's principal value of largest size. A coupling is the size of eQVzz/h, for the isotope's tabulated quadrupole moment Q (Stone, IAEA, INDC(NDS)-0833, 2021). A site's number counts its element's sites in the structure's order.", "Spin–orbit coupling is left out, which can move the gradients at and beside Hf. In our tests it moved some heavy elements' by next to nothing, and Bi's in Bi₂Se₃ by over half.", "The gradients are those of the magnetic state, whose order, uneven filling of the orbitals or slight distortion can give a site a gradient or an asymmetry that the structure's symmetry forbids. Where it makes a site's atoms differ, the largest is given. An NQR line leaves out the hyperfine field of that order, which would split it."], "caution": "Some of these results are doubtful; see the notes after them.", "structure": {"cell": {"a": 6.376, "b": 6.469, "c": 9.062}, "sites": [["Ca", "4c", 0.25, 0.25, 0.25], ["Hf", "4a", 0, 0, 0], ["Hf", "4d", 0.25, 0.25, 0.75], ["Ti", "4b", 0, 0, 0.5], ["N", "8h", 0, 0.0187, 0.7499], ["N", "8i", 0.2496, 0.25, 0.5074]], "relaxed_in": "r²SCAN", "starting_structure": "a calculated one from the Alexandria database"}, "values": {"sites": {"Ca": {"Vzz_1e21_V_per_m2": 1.2, "asymmetry": 0.05, "isotope": "43Ca", "quadrupole_coupling_size_MHz": 1.18, "highest_NQR_line_MHz": 0.254}, "Hf1": {"Vzz_1e21_V_per_m2": -4.36, "asymmetry": 0.24, "isotope": "177Hf", "quadrupole_coupling_size_MHz": 355, "highest_NQR_line_MHz": 75.7}, "Hf2": {"Vzz_1e21_V_per_m2": -4.64, "asymmetry": 0.52, "isotope": "177Hf", "quadrupole_coupling_size_MHz": 378, "highest_NQR_line_MHz": 78.8}, "Ti": {"Vzz_1e21_V_per_m2": null}, "N1": {"Vzz_1e21_V_per_m2": 1.84, "asymmetry": 0.08, "Vzz_axis": "along c (along its bonds to Hf and Ti)", "isotope": "14N", "quadrupole_coupling_size_MHz": 0.907, "highest_NQR_line_MHz": 0.699}, "N2": {"Vzz_1e21_V_per_m2": -1.66, "asymmetry": 0.06, "Vzz_axis": "along c (along its bonds to Ca and Hf)", "isotope": "14N", "quadrupole_coupling_size_MHz": 0.82, "highest_NQR_line_MHz": 0.628}}}, "ground_state": {"method": "r²SCAN", "program": "dft", "energy_above_hull_meV_per_atom": 102, "magnetic_order": "antiferromagnetic", "kind_of_order_is_decided_in_this_method": false}, "notes_on_the_results": {"notes": ["In 10²¹ V/m², Vzz comes out as −0.58 (asymmetry 0.98) at Ti. That isn't given as a value, since it changes much with the k-points.", "At N2, a coarser mesh of k-points changes the gradient by 9%.", "By Löwdin's projections, N1's p orbital along the axis of Vzz holds 1.40 electrons, and the two across it 1.44 each on average; N2's p orbital along the axis of Vzz holds 1.45 electrons, and the two across it 1.42 each on average. These counts move charge from anions to cations, so they compare only between sites with like neighbours, and to about 0.03 electron. In our tests an imbalance of under 0.2 electron followed the gradient poorly.", "At Ca, Hf1 and Hf2, a coarser mesh of k-points may change the gradient by up to a quarter, or by 0.04 × 10²¹ V/m² where it is small.", "Where the asymmetry is near 1, Vzz's sign and axis say little.", "The remaining notes are on the crystal's structure and ground state.", "The magnetic order is undecided, since the lowest states are too close to rank with confidence. Only some starts reach its moments, and DFT often gives such a metal moments that the real one lacks, so this one's may not be real."]}, "run_times": {"this_property": ["r²SCAN single point with electric field gradients, 2 runs (32 atoms, spin-polarised): 92 s (150 k-points) and 98 s (280 k-points) on 16 vCPUs (Intel Xeon).", "r²SCAN single point (32 atoms, 256 k-points, spin-polarised): 2.2 min on 16 vCPUs (Intel Xeon).", "Together these used 86 vCPU-minutes."]}}